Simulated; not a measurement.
{"formula": "Co2CrO5", "space_group": "C2/c", "property": "refractive index and optical absorption", "method": {"name": "r²SCAN+U by independent particles, moved to HSE06's gap, without excitons, local fields, phonons or spin–orbit coupling", "program": "dft", "known_error": "In our test on pyrite, in which so large a shift was set by d levels, this method put the edge of absorption over 1 eV too high."}, "notes": ["The onsets share the error of HSE06's gap. In our tests on 44 magnetic insulators of 3d metals, HSE06 missed the measured gap, mostly an edge of absorption, by 0.7 eV on average, and was usually too wide.", "The remaining notes are on the crystal's structure and ground state.", "r²SCAN+U can choose the wrong magnetic order, or give one to a crystal that really has none."], "caution": "Some of these results are doubtful; see the notes after them.", "structure": {"cell": {"a": 9.284, "b": 4.89, "c": 6.881, "beta": 111.79}, "sites": [["Co", "8f", 0.12, 0.4926, 0.2079], ["Cr", "4a", 0, 0, 0], ["O", "4e", 0, 0.7996, 0.25], ["O", "8f", 0.0852, 0.3453, 0.4439], ["O", "8f", 0.1882, 0.1522, 0.153]], "relaxed_in": "r²SCAN+U (U = 2.3 eV on Co and 1 eV on Cr)", "starting_structure": "a calculated one from the Open Quantum Materials Database"}, "values": {"refractive_index_at_long_wavelengths": 2.97, "electronic_permittivity": 8.91, "refractive_index_at_589_nm": 3.25, "refractive_index_at_589_nm_by_polarisation": {"nearly perpendicular to the bc plane": 3.97, "at 23° from b": 2.69, "at 24° from c": 3.1}, "birefringence_at_long_wavelengths": 0.779, "birefringence_at_589_nm": 1.276, "abbe_number": null, "onset_of_direct_absorption_at_1_per_μm_eV": 1.53, "onset_above_band_gap_eV": 0.0, "onset_of_direct_absorption_at_10_per_μm_eV": 1.61, "direct_absorption_at_589_nm_per_μm": 35, "efficiency_of_an_ideal_solar_cell_0.5_μm_thick_by_direct_absorption_percent": 31.7}, "ground_state": {"method": "r²SCAN+U", "program": "dft", "energy_above_hull_meV_per_atom": 96, "magnetic_order": "antiferromagnetic"}, "notes_on_the_results": {"notes": ["The shift to HSE06's gap, of 0.88 eV, is probably set by d or f levels. It would then be false for the other transitions, and this spectrum far from the real one.", "Every transition is moved up by 0.88 eV, which makes the least direct gap 1.53 eV, as in HSE06. That is also its band gap.", "The transition across r²SCAN+U's least direct gap is weak: its Kane energy 2|p|²/m is 0.36 eV, as a mean over polarisations. No transition at that point up to 3.0 eV higher has a mean Kane energy of 1 eV. But absorption is strong just above that gap, so the transition across the least direct gap doesn't describe the edge.", "Some polarisation reaches 1 per μm at 1.53 eV, and at 1.88 eV all of them do, a spread of 0.35 eV. The first polarisation lies at 35° from a and the last at 32° from c, 89° apart.", "Up to 9 eV, the mean ε₂, smoothed by 0.1 eV, has peaks of 10 at 2.0 eV, 8.6 at 4.9 eV and 8.3 at 6.3 eV.", "Light of 589 nm lies above the direct gap, so the index there is the real part of a complex one, which we haven't tested and which can change fast with the wavelength. The mean index doesn't rise from 656 nm to 486, where it is 3.57 and 2.33, so it has no Abbe number.", "The mean indices, the absorption, its onsets and the efficiency are from n and k averaged over the three principal polarisations, whose permittivities are the eigenvalues of the complex tensor. The electronic permittivity is the mean of those eigenvalues in the static limit, and so needn't be the mean index squared. At 589 nm the three polarisations have indices of 2.45, 3.05 and 4.23, and coefficients 4πk/λ of 12, 4.7 and 87 per μm. The principal polarisations aren't all linear here, so their indices differ from those of linear ones, which give the birefringence. The onsets that are given for single polarisations are for linear ones, which needn't be these. Where the polarisations differ much, a real film or powder can be far from their mean, depending on its grains' size and orientation.", "Sunlight (AM1.5G) offers 28.0 mA/cm² above the band gap of 1.53 eV, of which a film 500 nm thick on a mirror, with no reflection at its front, absorbs 27.9. With only the radiative loss of a perfect absorber with that gap, a film's efficiency would be 31.7%. That is as uncertain as the absorption near the edge.", "The shift exceeds the gap that it corrects, so the strength of the absorption near the edge is uncertain. Where that absorption is strong, the index is uncertain too, even at long wavelengths. In a magnet one shift for all transitions is crude, and those within an ion's own shell, which colour many such crystals, are missing.", "If this gap lies between the filled and the empty d levels of Co, HSE06 may overstate it, since in pyrite it sets such levels over 1 eV farther apart than GW does (Zhang and Jiang, 2021, Front. Chem. 9, 747972). The onsets would then be too high, and the index too low.", "The remaining notes are on the crystal's structure and ground state.", "In our tests on oxides of tetravalent or pentavalent Cr, so narrow a gap in r²SCAN with a U was typically a quarter of HSE06's. So it may be several times too narrow, though the only one that we could set against measurement was too wide."]}, "run_times": {"this_property": ["HSE06 single point with band energies (32 atoms, 24 k-points, bands at 6 k-points, spin-polarised): 2.5 min on 16 vCPUs (AMD EPYC).", "r²SCAN+U single point with independent-particle optics (32 atoms, 144 k-points, 72-point k-mesh for the optics, 290 bands, k·p interpolation between the k-points, spin-polarised): 4.5 min on 16 vCPUs (AMD EPYC).", "r²SCAN+U single point with independent-particle optics (32 atoms, 144 k-points, 1 k-point for the optics, 99 empty bands, spin-polarised): 7.5 min on 16 vCPUs (AMD EPYC).", "Together these used 3.9 vCPU-hours."]}}